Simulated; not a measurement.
{"formula": "Ca2Co", "space_group": "C2/m", "property": "one free layer's structure and bands, and the energy to peel it off the crystal", "method": {"name": "r²SCAN+rVV10", "program": "dft", "known_error": "Layers with moments or a Hubbard U are all but untested against measurement, and in our tests of r²SCAN+rVV10 on others its exfoliation energies lay within the wide scatter of measurements for three crystals and 35% under the one measurement for a fourth, and of gapless layers only graphene has been compared, whose work function it put 0.3 eV too low."}, "notes": ["The layer's values leave out spin–orbit coupling.", "The free layer keeps the order of spins that it has within the crystal, and no other was tried.", "r²SCAN can give a metal moments that the real one lacks, so the layer's may be false, and so may the bands that it has with them.", "The layer was relaxed with about 14 Å of vacuum between its images, keeping its symmetry, and wasn't tested for distortions or unstable vibrations. Its cell is converged to about 0.3% by its stress, with any steps made between relaxations in fixed cells.", "The space group and the ground state are the bulk crystal's, as are the sizes of the errors in the later notes, though their warnings about the method hold for the layer too.", "The remaining notes are on the crystal's structure and ground state.", "r²SCAN puts the magnetic metals Cr, Fe and Co too low in energy beside many of their compounds, so one that has been made can seem unstable, most of all where that element is among its competing phases.", "r²SCAN+rVV10 can give a metal moments that are too large, or that the real one lacks, and can choose the wrong order."], "caution": "Some of these results are doubtful; see the notes after them.", "structure": {"free_layer": {"layer_group_in_its_standard_setting": "p2_1/m11", "cell": {"a": 4.005, "b": 11.877, "gamma": 90.0}, "columns": ["element", "x", "y", "height_Å", "moment_within_its_sphere_μB"], "atoms": [["Ca", 0.25, 0.44, -2.391, -0.08], ["Ca", 0.25, 0.9401, -2.391, 0.08], ["Ca", 0.75, 0.185, -1.227, 0.06], ["Ca", 0.75, 0.685, -1.227, -0.06], ["Ca", 0.25, 0.315, 1.227, -0.06], ["Ca", 0.25, 0.815, 1.227, 0.06], ["Ca", 0.75, 0.0599, 2.391, 0.08], ["Ca", 0.75, 0.5599, 2.391, -0.08], ["Co", 0.75, 0.4591, -0.241, 1.64], ["Co", 0.75, 0.9591, -0.241, -1.64], ["Co", 0.25, 0.0409, 0.241, -1.64], ["Co", 0.25, 0.5409, 0.241, 1.64]], "relaxed_in": "r²SCAN+rVV10"}, "bulk_crystal": {"cell": {"a": 15.285, "b": 3.987, "c": 6.006, "beta": 101.67}, "sites": [["Ca", "4i", 0.086, 0, 0.2951], ["Ca", "4i", 0.3384, 0, 0.175], ["Co", "4i", 0.2617, 0, 0.5853]], "relaxed_in": "r²SCAN+rVV10", "starting_structure": "a calculated one from the Open Quantum Materials Database"}}, "values": {"exfoliation_energy_meV_per_Å2": 57.7, "exfoliation_energy_meV_per_atom": 230, "layer_band_gap_eV": 0.0, "layer_states_at_fermi_level_per_eV_per_atom": 0.45, "layer_work_function_eV": 2.99, "layer_magnetic_order": "antiferromagnetic", "layer_thickness_between_outermost_nuclei_Å": 4.78, "layer_strain_when_freed_percent": {"least": -1.1, "greatest": 0.4}, "layer_spacing_in_the_crystal_Å": 7.48, "shortest_contact_between_layers_Å": 3.95}, "ground_state": {"method": "r²SCAN+rVV10", "program": "dft", "energy_above_hull_meV_per_atom": 129, "magnetic_order": "antiferromagnetic"}, "notes_on_the_results": {"notes": ["Those differ slightly, which adds to the error of any difference between the runs, and can by itself fail a check.", "The cell given is the layer's magnetic one, with 2 times the area of its chemical cell.", "The shortest contact between the crystal's layers is Ca–Ca, which may be partly a chemical bond, unlike those in the van der Waals crystals of our tests."]}, "run_times": {"this_property": ["r²SCAN+rVV10 single point, 6 runs (12 atoms, 630 k-points, spin-polarised): 1.7 to 2.8 min each on 16 vCPUs (AMD EPYC), summing to 13 min.", "r²SCAN+rVV10 single point, 2 runs (12 atoms, 70 k-points, spin-polarised, cell with vacuum): 2.2 to 2.4 min each on 16 vCPUs.", "r²SCAN+rVV10 relaxation in a fixed cell, 4 runs (12 atoms, 70 k-points, spin-polarised, cell with vacuum): from 4.0 min (3 steps) to 7.4 min (6 steps) on 16 vCPUs (AMD EPYC), summing to 22 min.", "r²SCAN+rVV10 single point with band energies (12 atoms, 70 k-points, bands at 114 k-points, spin-polarised, cell with vacuum): 3.9 min on 16 vCPUs (AMD EPYC).", "Together these used 12 vCPU-hours."]}}